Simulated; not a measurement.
{"what": "Modifying a surface, as before an etch: O replaced by 2 F, on α-quartz SiO₂(0001) with 9.7 F per nm²", "coverage": "6 exchanges in the cell, which is 4.2 per nm², or 6/7 for each (1×1) cell of the unreconstructed face", "series": "The coverage changes, through 1, 2, 3, 4 and 6 in the cell.", "method": "Plane-wave PAW DFT in our DFT code, with a smooth cutoff centred on 570 eV, a Γ-centred 2×2 mesh, a dipole correction, and Gaussian smearing of 0.02 eV, extrapolated to zero. Slabs and gases were relaxed in r²SCAN+rVV10. RPBE, rev-vdW-DF2 and HSE06 are single points on the r²SCAN+rVV10 structures and lattice, and of those only rev-vdW-DF2 has dispersion. The cell keeps the untreated lattice, so a modified layer can be strained. Energies have no zero-point, thermal or spin–orbit terms, and none is a barrier. Each slab's energy had a search for lower electronic states, spin-polarised ones included (a lighter one in HSE06). Each gas is the lowest of a few shapes, in each functional's own lowest spin, which needn't be the measured ground state.", "starting_surface": "F₁₄H₁₄O₇₀Si₃₅, over 143.6 Å². The slab was cut from the bulk crystal, with five planes of Si. Its lowest layers are held at the bulk's places, and their cut bonds are capped with OH. Its top was annealed with the learned potential PET-MAD-S 1.6, and r²SCAN+rVV10 then chose among several forms. Its highest filled level lies at its back.", "search": "Basin hopping with short anneals, on the learned potentials PET-MAD-XS and PET-MAD-S (1.6), which have no spin, tried 9,674 structures, with the added atoms on the surface, in its bonds and beneath it. From the lowest, 200 more were tried on another learned potential. The surface's own atoms could move, but none was added or lost beyond the exchange, which fixes only the net composition. A structure didn't count if a molecule had come off, if two like added atoms had bonded, if one lay among the held atoms, or if it stood over 6 Å above the starting top. DFT calculated 20 of them and relaxed 9, with PET-MAD-S choosing the optimiser's steps. The lowest in this cell needn't be the real surface's form, nor one that it can reach.", "known_errors": "This surface's values haven't been checked against measurements. On elemental metals, r²SCAN+rVV10 overbound 14 measured adatoms by a mean 12% of their bonds (0.41 eV), and RPBE erred by 5%. Against nine measured enthalpies of reactions among main-group gases, the bare electronic energies were off by a mean 2% (0.16 eV) in r²SCAN+rVV10, 8% in RPBE, 5% in rev-vdW-DF2 and 2% in HSE06. Against four of tungsten's fluorides, which also lack spin–orbit coupling, r²SCAN+rVV10 overbound by a mean 7% (0.9 eV). Removal energies haven't been checked against measurements, and aren't etch rates. They can jump by several eV between coverages, with how well the hole heals. Of about 1,600 whose remaining atoms another calculation also reached, a fifth were over 10% lower with the rest in its lowest known form. RPBE's removal energies can be far below the others'. In one test each on Si, TiN and HfO₂, relaxing the slabs in RPBE at its own volume raised them by 1, 5 and 19% (up to 0.65 eV), which closed under a fifth of that difference. A second search, twice as hard and from another seed, ended over 0.05 eV a cell above or below the first in 3 of 78 plain overlayers, and in 33 of 76 rebuilt layers. Those 33 differed by a median 3% of the mean reaction energy (0.04 eV), and four by over 10%. On the same structures and one k-point, VASP differed from our DFT code by a mean 0.7% in both 173 reaction energies (0.01 eV) and 100 removal energies (0.03 eV). Lower structures can still have been missed. A rebuilt layer's shift of levels depends on the structure that its search ended in, which all the methods share. In 76 such layers a second search moved it by a mean 22% (0.24 eV) in r²SCAN+rVV10, and by up to 2 eV, with a change of sign. It moved 78 plain overlayers' shifts by a mean 4%, and seven of those by 0.05 to 0.5 eV.", "lowest_structure_in_r²SCAN+rVV10": "Back bonds broken in the cell, besides those of the atoms that were exchanged: 0. Added atoms that lie beneath a neighbour: 0. Added atoms that lie within the surface, under atoms that they aren't bonded to: 6. Atoms other than H, N, O, S and halogens that lie over 1.2 Å from the starting places that they best match: 6 Si (up to 1.4 Å).", "reaction_energies_eV (negative is downhill)": [{"reaction": "O(surface) + 2 HF(g) → 2 F(surface) + H₂O(g)", "mean_from_the_starting_surface": {"r²SCAN+rVV10": -0.85, "RPBE": -0.7, "rev-vdW-DF2": -0.73, "HSE06": -0.71}, "methods_on_its_sign": "they agree", "mean_from_4_to_6_in_the_cell": {"r²SCAN+rVV10": -0.9, "RPBE": -0.76, "rev-vdW-DF2": -0.78, "HSE06": -0.76}}, {"reaction": "O(surface) + F₂(g) → 2 F(surface) + 1/2 O₂(g)", "mean_from_the_starting_surface": {"r²SCAN+rVV10": -3.99, "RPBE": -3.73, "rev-vdW-DF2": -3.73, "HSE06": -3.91}, "methods_on_its_sign": "they agree"}], "taking_off_an_atom": {"about": "The energy to take one atom of the surface into the gas, alone or with ligands from within 5 Å. PET-MAD-S ranked up to 12 unlike atoms that have enough within that reach, mostly with only their own and the nearest others, and DFT relaxed what the easiest of those left behind. That had no further search, so each value is an upper bound on its reaction's energy in this cell. A lone atom was taken from a modified site. Bonds and moves are net changes, since a like atom can drop into the hole. Only these products were tried.", "from_this_surface": [{"leaves_as": "SiF₄(g)", "its_unpaired_electrons_in_r²SCAN+rVV10": 0, "energy_eV": {"r²SCAN+rVV10": 1.86, "RPBE": 0.5, "rev-vdW-DF2": 1.5, "HSE06": 1.07}, "methods_on_the_sign": "they agree", "bonds_cut": {"Si–O": 1, "Si–F": 1}, "net_bonds_gained_by_the_rest": {"Si–O": 1}, "its_ligands": "It had 3 of its 4 ligands, and took 1 from other atoms.", "atoms_tried": 7, "largest_move_of_the_rest_Å": 2.5}]}, "the_modified_layer": {"about": "All in r²SCAN+rVV10, as means over each group. For the surface's own atoms, two numbers are the values before and after the modification. Bonds are judged by distance. A back bond joins two of the starting surface's atoms, other than H and terminal groups, and counts as broken once it's 25% longer or another atom has gone into it. ICOHP (more negative for a stronger covalent bond, and not a bond energy) and the bond order ICOBI come from our DFT code's own, still provisional projection, and compare only between bonds of the same elements. Bader's charges are left out where their basins are in doubt. Löwdin's depend on the projection, and show only trends.", "added_atoms": [{"atoms": "12 F, bonded to 1 Si", "height_over_those_Å": 0.79, "Bader_charge_e": -0.86, "Löwdin_charge_e": -0.47, "F–Si": {"length_Å": 1.57, "ICOHP_eV": -9.17, "ICOBI": 0.68}}], "lowest_and_highest_added_atom_over_the_starting_top_Å": [-2.76, 0.81], "mean_distance_to_the_nearest_like_added_atom_Å": {"F": 4.38}, "the_surface's_atoms": [{"atoms": "12 Si, bonded to 1 F of the added atoms", "rise_Å": 0.41, "Bader_charge_e": [3.37, 3.39], "change_of_Löwdin_charge_e": 0.07, "back_bonds_an_atom": {"before": 3.0, "kept": 2.0, "lost_in_the_exchange": 1.0}, "kept_back_bonds": {"to": "O", "length_Å": [1.61, 1.601], "ICOHP_eV": [-9.15, -9.29], "ICOBI": [0.76, 0.772]}}], "broken_back_bonds_in_the_cell": 0}, "levels_eV": {"about": "The edges are the highest filled and lowest empty levels on the mesh, from the vacuum over the top face. The whole slab's are often states of its untreated back, so the upper half's take only levels with a third or more of their weight above about the starting slab's middle, and can jump by 1 eV or more as a level crosses that share. They are a thin slab's, which may be surface states, and aren't the bulk's ionisation energy or electron affinity.", "edges": {"r²SCAN+rVV10": {"before": {"whole_slab": [-9.33, -2.79], "upper_half": [-9.57, -2.05]}, "after": {"whole_slab": [-9.37, -2.81], "upper_half": [-9.64, -2.06]}}, "HSE06": {"before": {"whole_slab": [-10.29, -2.57], "upper_half": [-10.51, -1.88]}, "after": {"whole_slab": [-10.33, -2.6], "upper_half": [-10.58, -1.87]}}}, "rise_of_the_vacuum_level_over_the_held_atoms'_potential": {"r²SCAN+rVV10": 0.03, "RPBE": 0.03, "rev-vdW-DF2": 0.03, "HSE06": 0.03}}, "other_structures": {"others_that_r²SCAN+rVV10_relaxed_to_within_0.01_to_0.2_eV_a_cell": 1, "some_with_other_sites_or_bonds (which needn't be the next lowest)": [{"r²SCAN+rVV10_energy_above_this_one_eV_a_cell": 0.19, "added_atoms": "12 F bonded to 1 Si. Broken bonds of the surface's own: 1. New ones: 1."}]}, "structure": {"about": "Relaxed in r²SCAN+rVV10, in Cartesian Å, and without its 63 deepest atoms.", "cell": [[12.878, 0.0, 0.0], [-6.439, 11.153, 0.0], [0.0, 0.0, 29.0]], "added": ["F -1.25 6.26 12.34", "F 2.41 9.48 12.34", "F 7.94 3.02 12.33", "F -2.07 11.09 12.33", "F -0.33 1.39 12.32", "F 3.29 4.61 12.29", "F -5.04 10.13 8.92", "F -0.42 8.65 8.80", "F 9.69 0.67 8.80", "F 8.78 5.43 8.79", "F 5.08 2.27 8.78", "F 0.47 3.86 8.78"], "others": ["F -4.45 10.95 11.46", "F 4.60 7.80 11.44", "F 0.92 4.51 11.41", "F -3.60 6.25 11.39", "F 5.59 2.93 11.39", "F 10.19 1.44 11.38", "F 0.08 9.41 11.37", "Si -2.96 10.63 11.12", "Si -2.11 5.86 11.10", "Si 1.57 9.04 11.10", "Si 2.41 4.15 11.09", "Si 7.10 2.62 11.08", "Si 11.68 1.04 11.07", "F 2.51 2.58 10.95", "F -2.83 9.08 10.94", "F 1.67 7.48 10.93", "F -2.05 4.31 10.90", "F 7.22 1.07 10.84", "F 5.28 10.65 10.82", "F 5.88 5.75 10.70", "Si 5.31 7.14 10.22", "O -1.55 6.58 9.80", "O 7.62 3.38 9.79", "O -0.64 1.79 9.79", "O 3.97 0.19 9.78", "O 2.14 9.73 9.78", "O 2.92 4.81 9.74", "O 6.53 8.05 9.71", "O 4.25 6.93 9.02", "Si 3.23 5.78 8.50", "Si -1.36 7.43 8.46", "Si 7.82 4.23 8.45", "Si 2.30 10.60 8.45", "Si 4.14 1.05 8.45", "Si 6.87 8.98 8.45", "Si -0.47 2.64 8.45", "O 2.75 1.63 7.90", "O -1.85 3.23 7.90", "O 7.36 0.04 7.90", "O 1.90 6.45 7.90", "O 6.45 4.84 7.89", "O -2.74 8.01 7.89", "O 5.54 9.65 7.86", "O -0.65 6.53 7.32", "O 3.91 4.93 7.31", "O 8.49 3.33 7.29", "O 7.60 8.13 7.29", "O 0.22 1.75 7.29", "O 2.99 9.72 7.29", "O 4.82 0.16 7.29", "Si 0.82 6.26 6.71", "Si 5.38 4.66 6.69", "Si 1.69 1.47 6.69", "Si -3.80 7.85 6.69", "Si -0.14 11.03 6.69", "Si 9.97 3.06 6.69", "Si 4.46 9.45 6.68", "O 4.51 7.95 6.08", "O 0.85 4.78 6.07", "O -4.69 11.14 6.07", "O 10.03 1.58 6.07", "O 5.43 3.18 6.07", "O 9.11 6.37 6.07", "O -0.10 9.55 6.06"]}, "run_times": ["r²SCAN+rVV10 relaxation of the starting surface in our DFT code, with other functionals' single points (133 atoms): 378 s on 16 vCPUs (AMD EPYC).", "r²SCAN+rVV10 relaxations of a gas in our DFT code, with other functionals' single points, 5 runs (2 to 5 atoms): 69 to 1,851 s each on 8 vCPUs (AMD EPYC).", "relaxations with the treatment undone, on the learned potential PET-MAD-S (1.6): 195 s on 16 vCPUs (Intel Xeon).", "HSE06 single points in our DFT code, from r²SCAN+rVV10's states (133 atoms): 1,009 s on 32 vCPUs (AMD EPYC 9755).", "basin hopping on the learned potentials PET-MAD-XS and PET-MAD-S (1.6), 2 runs (139 atoms): 3,102 to 3,926 s each on 16 vCPUs (Intel Xeon).", "random changes to structures, with no calculation: 10 s on 4 vCPUs (Intel Xeon).", "relaxations with a learned potential, and not DFT (139 atoms): 35 s on one shared H100.", "r²SCAN+rVV10 relaxations of a coverage's candidates in our DFT code, with other functionals' single points (139 atoms): 2,648 s on 16 vCPUs (AMD EPYC).", "r²SCAN+rVV10 relaxations of the surfaces that products leave behind, in our DFT code, with other functionals' single points (134 atoms): 1,615 s on 16 vCPUs (Intel Xeon).", "HSE06 single points in our DFT code, from r²SCAN+rVV10's states (139 atoms): 65 s on one H100."]}